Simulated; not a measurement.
{"formula": "Lu2Te3", "space_group": "Fddd", "property": "Bader charges", "method": {"name": "r²SCAN+rVV10, with Bader's analysis of the density", "program": "our DFT code", "known_error": "In our tests on over 100 crystals, our DFT code's and VASP's mean charges of an element differed by 0.01 e in the median, and by about 0.3 e at most, in perchlorates, where our DFT code's match a calculation with all the electrons."}, "notes": ["A Bader charge is not an oxidation state: in a salt it's usually smaller, and in an alloy it also counts how the atoms share the space.", "Our own script averages the atoms' charges, and gives any maximum of the density on a bond between two like atoms of a non-metal or metalloid to those atoms.", "The values leave out spin–orbit coupling.", "The remaining notes are on the crystal's structure and ground state.", "The ground state's band edges weren't searched for again with spin–orbit coupling, so its gap with that may be too wide. The ground state's two gaps alone don't show whether spin–orbit coupling has inverted the bands.", "Without spin–orbit coupling, a narrow gap in r²SCAN+rVV10 of a compound of Sb, Te, Hg or Tl can be too wide as well as too narrow.", "With spin–orbit coupling a gap in r²SCAN+rVV10 is usually too narrow, unless the bands are inverted, so it needn't be nearer the real one than the gap without."], "values": {"mean_charges_e": {"Lu": 1.8, "Te": -1.2}, "mean_basin_volumes_Å3": {"Lu": 15.6, "Te": 43.7}}, "structure": {"origin_choice": 2, "cell": {"a": 8.504, "b": 12.015, "c": 25.457}, "sites": [["Lu", "16g", 0.125, 0.125, 0.0424], ["Lu", "16g", 0.125, 0.125, 0.3751], ["Te", "16e", 0.3784, 0.125, 0.125], ["Te", "32h", 0.1247, 0.3754, 0.2082]], "relaxed_in": "r²SCAN+rVV10", "starting_structure": "a calculated one from the Materials Project"}, "ground_state": {"method": "r²SCAN+rVV10", "program": "our DFT code", "energy_above_hull_meV_per_atom": 0, "magnetic_order": "none"}, "run_times": {"this_property": ["Our DFT code, r²SCAN+rVV10 single point with Bader charges (20 atoms, 75 k-points): 34 s on 16 vCPUs (AMD EPYC)."]}}